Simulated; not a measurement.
{"material": "Tl(0001) on PtCoO₂(11−20) (delafossite structure)", "family": "metal films on metallic oxides", "design": {"metal": "Tl(0001)", "substrate": "PtCoO2(11-20)"}, "interface": "Tl(0001) on PtCoO₂(11−20) (delafossite structure)", "metal_structure": "hcp", "model": "A clean film on a clean face, at 0 K. It is strained to a common cell with at least six of its atoms to a layer, and never to a smaller one or a multiple of that, even where the two lattices match, so it usually meets the face at many different sites. The work of adhesion is the work to part them, or twice the metal's surface energy if that is less. The contact angle follows from it by the Young–Dupré equation.", "method": "r²SCAN+rVV10 with PAW at 450 eV, in the DFT code. The learned potential PET-MAD searched for the face's reconstruction and the film's placing, and DFT relaxed the lowest that it found, with the ceramic's lower half held and the film's outer layers rigid. There is no dipole correction. Each material's crystal and surface energy, and an insulator's band edges, were calculated once beforehand, and aren't among this design's timed runs.", "check_against_measurements": {"summary": "No measurement of wetting was found for these crystals, so the values are unchecked. On insulating oxides and halides, the same method's changes were 0.73 J/m² off, against 0.84 for predicting none.", "properties": {}}, "caution": "Some of these results are doubtful; see the notes after them.", "work_of_adhesion_J_per_m2": 0.94, "work_to_part_J_per_m2": 1.51, "work_to_part_before_sides_relax_J_per_m2": 1.82, "work_to_part_by_PET_MAD_J_per_m2": 1.3, "given_back_as_sides_relax_J_per_m2": {"film": 0.19, "ceramic": 0.12}, "contact_angle_degrees": 0, "metal_surface_energy_J_per_m2": 0.47, "ceramic_surface_energy_mean_of_both_faces_J_per_m2": 2.42, "first_layer_above_highest_ceramic_atom_angstrom": 2.02, "first_layer_to_nearest_ceramic_atom": {"Tl–Co": {"least_angstrom": 2.63, "mean_angstrom": 2.93, "film_atoms": 8, "film_atoms_near_the_least": 5, "near_means_within_angstrom": 0.35}, "Tl–Pt": {"least_angstrom": 2.89, "mean_angstrom": 3.02, "film_atoms": 8, "film_atoms_near_the_least": 8, "near_means_within_angstrom": 0.35}, "Tl–O": {"least_angstrom": 2.45, "mean_angstrom": 2.67, "film_atoms": 8, "film_atoms_near_the_least": 6, "near_means_within_angstrom": 0.35}}, "in_the_top_angstrom_of_a_cell_of_the_bare_face": "2 O, 1 Co and 1 Pt", "area_angstrom2": 86.5, "film_principal_strains": [0.0612, -0.0336], "angle_as_laid_between_film_shortest_in_plane_bond_and_face_shortest_repeat_degrees": 0.0, "k_mesh": [4, 2, 1], "crystals": ["PtCoO₂ is indexed in R-3m, with a = 2.811 Å, c = 17.763 Å, as DFT relaxed it. It started from the Materials Project's entry mp-19210, which PET-MAD relaxed first."], "structure_relaxed_by_PET_MAD": {"cell_angstrom": [[3.246, 5.921, 0.0], [-11.362, 5.921, 0.0], [0.0, 0.0, 28.708]], "elements": ["Co", "Co", "Co", "Pt", "Pt", "Pt", "O", "O", "O", "O", "O", "O", "Co", "Co", "Co", "Pt", "Pt", "Pt", "O", "O", "O", "O", "O", "O", "Co", "Co", "Co", "Pt", "Pt", "Pt", "O", "O", "O", "O", "O", "O", "Co", "Co", "Co", "Pt", "Pt", "Pt", "O", "O", "O", "O", "O", "O", "Co", "Co", "Co", "Pt", "Pt", "Pt", "O", "O", "O", "O", "O", "O", "Co", "Co", "Co", "Pt", "Pt", "Pt", "O", "O", "O", "O", "O", "O", "Tl", "Tl", "Tl", "Tl", "Tl", "Tl", "Tl", "Tl", "Tl", "Tl", "Tl", "Tl", "Tl", "Tl", "Tl", "Tl", "Tl", "Tl", "Tl", "Tl", "Tl", "Tl", "Tl", "Tl", "Tl", "Tl", "Tl", "Tl", "Tl", "Tl", "Tl", "Tl"], "positions_angstrom": [[-7.302, 8.886, 5.564], [-0.81, 2.964, 5.564], [-5.679, 2.964, 5.564], [-4.056, 5.925, 5.669], [-8.925, 5.925, 5.669], [0.814, 5.925, 5.669], [-5.74, 9.876, 5.501], [0.752, 3.955, 5.501], [-4.117, 3.955, 5.501], [-3.996, 7.896, 5.5], [-8.865, 7.896, 5.5], [-2.372, 1.975, 5.5], [-4.868, 8.884, 6.836], [1.624, 2.963, 6.836], [-3.245, 2.963, 6.836], [-6.491, 5.923, 6.892], [-11.36, 5.923, 6.892], [-1.622, 5.923, 6.892], [-6.506, 3.935, 6.9], [-8.13, 9.856, 6.9], [-1.637, 3.935, 6.9], [-6.477, 7.911, 6.898], [0.016, 1.99, 6.898], [-1.607, 7.911, 6.898], [-7.304, 8.882, 8.314], [-0.812, 2.96, 8.314], [-5.681, 2.96, 8.314], [-4.058, 5.921, 8.314], [-8.927, 5.921, 8.314], [0.812, 5.921, 8.314], [-5.681, 9.848, 8.314], [0.812, 3.927, 8.314], [-4.058, 3.927, 8.314], [-4.058, 7.915, 8.314], [-8.927, 7.915, 8.314], [-2.435, 1.994, 8.314], [-4.871, 8.881, 9.722], [1.622, 2.959, 9.732], [-3.246, 2.958, 9.722], [-6.497, 5.921, 9.701], [-0.001, -0.001, 9.716], [-1.622, 5.918, 9.703], [-6.491, 3.919, 9.715], [-8.111, 9.837, 9.73], [-1.618, 3.916, 9.723], [-6.497, 7.924, 9.719], [-0.005, 2.004, 9.729], [-1.625, 7.922, 9.714], [-7.299, 8.879, 11.177], [-0.816, 2.959, 11.181], [-5.682, 2.96, 11.154], [-4.064, 5.919, 11.086], [-8.929, 5.922, 11.095], [0.81, 5.916, 11.1], [-5.687, 9.852, 11.138], [0.799, 3.93, 11.159], [-4.074, 3.934, 11.129], [-4.045, 7.907, 11.131], [-8.913, 7.907, 11.15], [-2.427, 1.987, 11.135], [-4.852, 8.866, 12.561], [1.624, 2.952, 12.549], [-3.265, 2.961, 12.554], [-6.476, 5.915, 12.438], [-0.002, -0.004, 12.465], [-1.648, 5.92, 12.435], [-6.504, 3.925, 12.52], [-8.138, 9.843, 12.53], [-1.681, 3.933, 12.515], [-6.439, 7.902, 12.508], [0.022, 1.989, 12.534], [-1.612, 7.91, 12.511], [-8.975, 10.305, 14.987], [-18.264, 13.478, 14.905], [-14.794, 13.259, 14.306], [-12.575, 10.253, 14.905], [-7.315, 13.372, 15.042], [-16.978, 16.772, 14.124], [-12.879, 16.216, 14.355], [-10.613, 12.886, 14.154], [-9.44, 12.808, 17.588], [-18.511, 15.797, 17.669], [-14.912, 15.853, 17.277], [-12.984, 12.923, 17.44], [-10.897, 9.794, 17.842], [-16.882, 18.686, 17.792], [-16.445, 12.842, 17.708], [-11.341, 15.82, 17.661], [-8.896, 10.695, 20.45], [-18.229, 13.656, 20.45], [-14.577, 13.656, 20.45], [-12.548, 10.695, 20.45], [-7.273, 13.656, 20.45], [-16.606, 16.616, 20.45], [-12.954, 16.616, 20.45], [-10.925, 13.656, 20.45], [-9.031, 12.669, 23.208], [-18.364, 15.63, 23.208], [-14.712, 15.63, 23.208], [-12.683, 12.669, 23.208], [-10.654, 9.708, 23.208], [-16.741, 18.59, 23.208], [-16.335, 12.669, 23.208], [-11.06, 15.63, 23.208]]}, "structure_relaxed_by_DFT": {"cell_angstrom": [[3.246, 5.921, 0.0], [-11.362, 5.921, 0.0], [0.0, 0.0, 28.708]], "elements": ["Co", "Co", "Co", "Pt", "Pt", "Pt", "O", "O", "O", "O", "O", "O", "Co", "Co", "Co", "Pt", "Pt", "Pt", "O", "O", "O", "O", "O", "O", "Co", "Co", "Co", "Pt", "Pt", "Pt", "O", "O", "O", "O", "O", "O", "Co", "Co", "Co", "Pt", "Pt", "Pt", "O", "O", "O", "O", "O", "O", "Co", "Co", "Co", "Pt", "Pt", "Pt", "O", "O", "O", "O", "O", "O", "Co", "Co", "Co", "Pt", "Pt", "Pt", "O", "O", "O", "O", "O", "O", "Tl", "Tl", "Tl", "Tl", "Tl", "Tl", "Tl", "Tl", "Tl", "Tl", "Tl", "Tl", "Tl", "Tl", "Tl", "Tl", "Tl", "Tl", "Tl", "Tl", "Tl", "Tl", "Tl", "Tl", "Tl", "Tl", "Tl", "Tl", "Tl", "Tl", "Tl", "Tl"], "positions_angstrom": [[-7.302, 8.886, 5.564], [-0.81, 2.964, 5.564], [-5.679, 2.964, 5.564], [-4.056, 5.925, 5.669], [-8.925, 5.925, 5.669], [0.814, 5.925, 5.669], [-5.74, 9.876, 5.501], [0.752, 3.955, 5.501], [-4.117, 3.955, 5.501], [-3.996, 7.896, 5.5], [-8.865, 7.896, 5.5], [-2.372, 1.975, 5.5], [-4.868, 8.884, 6.836], [1.624, 2.963, 6.836], [-3.245, 2.963, 6.836], [-6.491, 5.923, 6.892], [-11.36, 5.923, 6.892], [-1.622, 5.923, 6.892], [-6.506, 3.935, 6.9], [-8.13, 9.856, 6.9], [-1.637, 3.935, 6.9], [-6.477, 7.911, 6.898], [0.016, 1.99, 6.898], [-1.607, 7.911, 6.898], [-7.304, 8.882, 8.314], [-0.812, 2.96, 8.314], [-5.681, 2.96, 8.314], [-4.058, 5.921, 8.314], [-8.927, 5.921, 8.314], [0.812, 5.921, 8.314], [-5.681, 9.848, 8.314], [0.812, 3.927, 8.314], [-4.058, 3.927, 8.314], [-4.058, 7.915, 8.314], [-8.927, 7.915, 8.314], [-2.435, 1.994, 8.314], [-4.869, 8.882, 9.722], [1.623, 2.961, 9.722], [-3.246, 2.961, 9.721], [-6.496, 5.923, 9.696], [0.001, 0.0, 9.702], [-1.619, 5.921, 9.695], [-6.494, 3.927, 9.712], [-8.115, 9.846, 9.72], [-1.621, 3.924, 9.718], [-6.493, 7.919, 9.717], [-0.0, 1.996, 9.72], [-1.621, 7.917, 9.713], [-7.299, 8.885, 11.169], [-0.816, 2.958, 11.17], [-5.68, 2.963, 11.154], [-4.059, 5.922, 11.082], [-8.933, 5.927, 11.099], [0.821, 5.918, 11.101], [-5.684, 9.856, 11.124], [0.802, 3.93, 11.133], [-4.07, 3.939, 11.112], [-4.044, 7.909, 11.115], [-8.917, 7.914, 11.133], [-2.431, 1.989, 11.125], [-4.85, 8.868, 12.568], [1.622, 2.958, 12.528], [-3.263, 2.988, 12.564], [-6.478, 5.926, 12.433], [0.001, -0.002, 12.461], [-1.624, 5.924, 12.426], [-6.498, 3.924, 12.522], [-8.14, 9.837, 12.527], [-1.661, 3.932, 12.507], [-6.446, 7.917, 12.505], [0.022, 1.999, 12.531], [-1.614, 7.929, 12.524], [-8.928, 10.357, 14.993], [-18.206, 13.54, 14.904], [-14.776, 13.186, 14.263], [-12.623, 10.21, 14.906], [-7.281, 13.423, 15.034], [-16.953, 16.846, 14.088], [-12.978, 16.14, 14.393], [-10.643, 12.84, 14.116], [-9.465, 12.835, 17.43], [-18.43, 15.76, 17.539], [-14.954, 15.831, 17.013], [-12.959, 12.873, 17.276], [-10.822, 9.794, 17.723], [-16.825, 18.66, 17.666], [-16.365, 12.774, 17.598], [-11.319, 15.762, 17.596], [-8.927, 10.693, 20.173], [-18.26, 13.654, 20.173], [-14.608, 13.654, 20.173], [-12.579, 10.693, 20.173], [-7.304, 13.654, 20.173], [-16.637, 16.614, 20.173], [-12.985, 16.614, 20.173], [-10.956, 13.654, 20.173], [-9.062, 12.667, 22.932], [-18.396, 15.627, 22.932], [-14.744, 15.627, 22.932], [-12.715, 12.667, 22.932], [-10.686, 9.706, 22.932], [-16.772, 18.588, 22.932], [-16.367, 12.667, 22.932], [-11.091, 15.627, 22.932]]}, "work_of_adhesion_is_capped": "The calculated work to part is larger than the metal's own work of cohesion, so the work of adhesion is the latter. The work to part is the interface's, and a margin of under about 0.1 J/m² doesn't settle which would break first.", "notes_on_the_results": {"known_limit": "There is no Hubbard U, and no spin unless the metal is a magnet, so the oxide's metal ions at the cut face may be poorly described. "}, "run_times": ["search of a film's placings with PET-MAD (104 atoms): 47 s on 16 vCPUs (Intel Xeon).", "r²SCAN+rVV10 relaxation of a slab, 5 runs (32 to 104 atoms): 32 to 239 s each on 16 vCPUs (AMD EPYC)."]}